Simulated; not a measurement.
{"formula": "Si2ON2", "space_group": "Cmc2_1", "property": "a dopant's or impurity's charge states, levels and formation energy", "of": {"defect": "Cl on N's site"}, "series": ["Guests on N's site in Si2ON2 (Cmc2_1)", "Cl on N's site in different crystals"], "results": {"r²SCAN": {"method": {"name": "r²SCAN supercell at one k-point, searched from several starting structures in PBEsol, corrected for its size, and set against HSE06's band edges, with the energies of the states that are stable or nearly so from a larger supercell of 160 atoms", "program": "VASP 6.6.1 for the supercells and the alignment of the band edges, and our DFT code for the host's permittivities, gap in HSE06 and competing phases, with our own scripts for the search, the relaxations and the size correction", "known_error": "As it's run here, against 16 measured levels of s and p elements on a site (12 in Si or Ge), this method was 0.09 eV off on average, or 7% of the gap (34% at worst), where guessing mid-gap is 31% off. That passed our mark. It gave no value for 2 more. The tests of the method as it's run here weren't blind: the calculation, and our rules for which values count, were refined after results on those cases had been seen, though nothing was fitted to them. Formation energies were checked only for 8 interstitial 3d metals in Si, and were 0.43 eV (16%) from measured ones on average, and mostly too low.", "formation_energies": "They are VASP's, all lowered by 0.18 eV, which is our DFT code's difference from it on single points at a charge of 0, each with its own elements. That is because VASP's PAW files here are lighter."}, "values": {"host_band_gap_in_HSE06_eV": 6.62, "stable_charges": [2, 0, -1, -2], "transition_levels": [{"charges": "+2/0", "above_valence_band_eV": 2.79, "below_conduction_band_eV": 3.82}, {"charges": "0/-1", "above_valence_band_eV": 4.1, "below_conduction_band_eV": 2.52}, {"charges": "-1/-2", "above_valence_band_eV": 4.58, "below_conduction_band_eV": 2.03}], "formation_energy_with_fermi_level_at_valence_band_top_eV": {"+2": -0.59, "+1": 2.6, "0": 4.99, "-1": 9.09, "-2": 13.67, "-3": 20.7}, "formation_energy_with_fermi_level_in_mid_gap_eV": 4.99, "growth_for_these_energies": {"favours_the_defect": "most", "chemical_potentials_from_elements_at_0_K_eV": {"Cl": -1.8, "N": -2.3}, "in_equilibrium_with": ["elemental Si", "solid SiCl₄ from the Materials Project", "solid SiO₂ from the Materials Project"]}, "unpaired_electrons": {"+2": 0, "0": 0, "-1": 1, "-2": 0}, "capture_of_a_carrier": {"charge_before": 2, "captures": "electron", "zero_phonon_line_eV": 3.42, "relaxation_energy_eV": 2.31, "mean_phonon_energy_meV": 31, "huang_rhys_factor": 75.2, "classical_barrier_to_nonradiative_capture_eV": 0.13, "emission_peak_if_radiative_eV": 1.11, "emission_width_at_300_K_eV": 0.86}}, "bader_charges": {"method": "Bader's partition of r²SCAN's density in our DFT code, on VASP's structures and spins, in units of e. They are usually much smaller than formal charges.", "by_the_cell's_charge": {"+2": {"guest": -0.83, "atom_that_it_replaces": -2.41, "nearest_neighbours": [{"element": "Si", "count": 2, "mean_charge": 3.22, "in_the_perfect_crystal": 3.26}]}, "0": {"guest": -0.81, "atom_that_it_replaces": -2.41, "nearest_neighbours": [{"element": "Si", "count": 1, "mean_charge": 3.19, "in_the_perfect_crystal": 3.26}]}, "−1": {"guest": -0.75, "atom_that_it_replaces": -2.41, "nearest_neighbours": [{"element": "Si", "count": 4, "mean_charge": 2.62, "in_the_perfect_crystal": 3.26}, {"element": "O", "count": 3, "mean_charge": -1.7, "in_the_perfect_crystal": -1.7}, {"element": "N", "count": 3, "mean_charge": -2.41, "in_the_perfect_crystal": -2.41}]}, "−2": {"guest": -0.75, "atom_that_it_replaces": -2.41, "nearest_neighbours": [{"element": "Si", "count": 5, "mean_charge": 2.6, "in_the_perfect_crystal": 3.26}, {"element": "O", "count": 3, "mean_charge": -1.7, "in_the_perfect_crystal": -1.7}, {"element": "N", "count": 3, "mean_charge": -2.41, "in_the_perfect_crystal": -2.41}]}}}, "second_code": {"method": "Our DFT code repeated the stable states in r²SCAN as single points on VASP's structures and spins, with its own PAW files and its own energies of the elements. It then searched each for a lower electronic state, with the spin free and the atoms held. The structures, the band edges, any change in a larger supercell and any hydrogen-like estimate are taken from the first calculation, so those aren't checked.", "levels_above_valence_band": {"(+2/0)": {"VASP_eV": 2.79, "dft_eV": 2.83, "difference_as_percent_of_the_gap": 0.5}, "(0/−1)": {"VASP_eV": 4.1, "dft_eV": 4.12, "difference_as_percent_of_the_gap": 0.4}, "(−1/−2)": {"VASP_eV": 4.58, "dft_eV": 4.57, "difference_as_percent_of_the_gap": -0.2}}, "formation_energy_from_the_elements_in_mid_gap": {"VASP_eV": 5.67, "dft_eV": 5.49, "difference_as_percent": -3.2}, "search_by_charge": {"+2": "It found no state more than 0.05 eV lower.", "0": "It found no state more than 0.05 eV lower.", "−1": "It found no state more than 0.05 eV lower.", "−2": "It found no state more than 0.05 eV lower."}}, "g0w0": {"method": "Our DFT code ran G₀W₀ from r²SCAN, without spin–orbit coupling, on the host's own cell, with a k-mesh of 3×3×3, and on the defect's closed shells, with the supercell's 80 sites and one k-point. A closed shell's quasiparticle gives the level with the atoms held, and our own code corrects that for the cell's size, taking its charge as a point. VASP's energy of the relaxation that follows is added where an electron leaves, and subtracted where one arrives. A level that takes several electrons at once is the mean of its steps. These levels weren't converged in the cell's size or checked against measurements, and a d or f level can depend strongly on the functional from which G₀W₀ starts.", "host's_gap_eV": 7.62, "levels": {"(+2/0)": {"r²SCAN's_level_as_percent_of_HSE06's_gap": 42, "G₀W₀'s_level_above_its_valence_band_eV": 3.25, "as_percent_of_its_gap": 43, "steps": [{"from_charge": 2, "to_charge": 1, "G₀W₀'s_level_with_the_atoms_held_eV": 6.23, "r²SCAN's_relaxation_energy_eV": 2.31, "change_in_a_larger_supercell_eV": 0.03}, {"from_charge": 0, "to_charge": 1, "G₀W₀'s_level_with_the_atoms_held_eV": 0.55, "r²SCAN's_relaxation_energy_eV": 2.04, "change_in_a_larger_supercell_eV": -0.04}]}, "(0/−1)": {"r²SCAN's_level_as_percent_of_HSE06's_gap": 62, "G₀W₀'s_level_above_its_valence_band_eV": 4.8, "as_percent_of_its_gap": 63, "steps": [{"from_charge": 0, "to_charge": -1, "G₀W₀'s_level_with_the_atoms_held_eV": 6.82, "r²SCAN's_relaxation_energy_eV": 2.1, "change_in_a_larger_supercell_eV": 0.07}]}, "(−1/−2)": {"r²SCAN's_level_as_percent_of_HSE06's_gap": 69, "G₀W₀'s_level_above_its_valence_band_eV": 5.03, "as_percent_of_its_gap": 66, "steps": [{"from_charge": -2, "to_charge": -1, "G₀W₀'s_level_with_the_atoms_held_eV": 3.91, "r²SCAN's_relaxation_energy_eV": 1.13, "change_in_a_larger_supercell_eV": -0.01}]}}}}, "HSE06": {"method": {"name": "HSE06 supercell at one k-point, with the atoms relaxed from where r²SCAN left them after a search in PBEsol, and corrected for its size, with r²SCAN's changes of energy in a larger supercell of 160 atoms", "program": "Our DFT code, after the semilocal runs in VASP 6.6.1, with our own scripts for the search, the relaxations and the size correction", "known_error": "As it's run here, against 18 measured levels of s and p elements on a site (13 in Si or Ge), this method was 0.08 eV off on average, or 9% of the gap (36% at worst), and mostly too high, where guessing mid-gap is 32% off. That passed our mark. The tests of the method as it's run here weren't blind: the calculation, and our rules for which values count, were refined after results on those cases had been seen, though nothing was fitted to them."}, "values": {"host_band_gap_eV": 6.6, "stable_charges": [2, 0, -1, -2], "transition_levels": [{"charges": "+2/0", "above_valence_band_eV": 2.76, "below_conduction_band_eV": 3.83}, {"charges": "0/-1", "above_valence_band_eV": 4.16, "below_conduction_band_eV": 2.44}, {"charges": "-1/-2", "above_valence_band_eV": 4.44, "below_conduction_band_eV": 2.16}], "capture_of_a_carrier": {"charge_before": -1, "captures": "hole", "zero_phonon_line_eV": 4.16, "relaxation_energy_eV": 1.45, "mean_phonon_energy_meV": null, "huang_rhys_factor": null, "classical_barrier_to_nonradiative_capture_eV": null, "emission_peak_if_radiative_eV": 2.71, "emission_width_at_300_K_eV": 0.79}}}, "DD-RSH-CAM": {"method": {"name": "DD-RSH-CAM supercell at one k-point, with the atoms relaxed from where r²SCAN left them after a search in PBEsol, and corrected for its size, with r²SCAN's changes of energy in a larger supercell of 160 atoms", "program": "Our DFT code, after the semilocal runs in VASP 6.6.1, with our own scripts for the search, the relaxations and the size correction", "known_error": "As it's run here, against 16 measured levels of s and p elements on a site (13 in Si or Ge), this method was 0.10 eV off on average, or 10% of the gap (42% at worst), and mostly too high, where guessing mid-gap is 31% off. That passed our mark. It gave no value for 2 more. The tests of the method as it's run here weren't blind: the calculation, and our rules for which values count, were refined after results on those cases had been seen, though nothing was fitted to them."}, "values": {"host_band_gap_eV": 8.13, "stable_charges": [2, 0, -1, -2, -3], "transition_levels": [{"charges": "+2/0", "above_valence_band_eV": 3.79, "below_conduction_band_eV": 4.34}, {"charges": "0/-1", "above_valence_band_eV": 5.37, "below_conduction_band_eV": 2.76}, {"charges": "-1/-2", "above_valence_band_eV": 5.6, "below_conduction_band_eV": 2.53}, {"charges": "-2/-3", "above_valence_band_eV": 8.11, "below_conduction_band_eV": 0.02}], "capture_of_a_carrier": {"charge_before": -1, "captures": "hole", "zero_phonon_line_eV": 5.37, "relaxation_energy_eV": 1.68, "mean_phonon_energy_meV": null, "huang_rhys_factor": null, "classical_barrier_to_nonradiative_capture_eV": null, "emission_peak_if_radiative_eV": 3.69, "emission_width_at_300_K_eV": 0.85}}}}, "agreement": "The functionals r²SCAN, HSE06 and DD-RSH-CAM agree that this defect can turn positive (a donor level) or negative (an acceptor level), but not on its charges: in r²SCAN and HSE06 it is stable at a charge of +2, 0, −1 and −2; in DD-RSH-CAM at +2, 0, −1, −2 and −3. A level counts here however deep it is, and needn't dope the crystal. Of the levels that can be compared, (+2/0) differs most: r²SCAN, HSE06 and DD-RSH-CAM put it 42%, 42% and 47% of the way up their gaps, and differ by 5% of the gap. These results aren't independent: the hybrids start from r²SCAN's structures and spins, or from each other's, and try no other charge, and r²SCAN takes HSE06's band edges.", "formation_energy_from_the_elements_in_mid_gap": {"about": "The guest comes from its element at 0 K, and any atom that it replaces returns to its own, so no compound limits their chemical potentials. The Fermi level is in the middle of HSE06's gap, and each method has its own lowest charge there. The elements have r²SCAN's structures and magnetic orders in each method, but for weak moments and moves worth under 0.05 eV, and any change that r²SCAN found in a larger supercell is added in each. Unless it's noted otherwise, the r²SCAN and rev-vdW-DF2 values are VASP's, shifted by our DFT code's difference from it on single points in r²SCAN. The HSE06 value comes from the same code and supercells as its levels, with no dispersion forces. The rev-vdW-DF2 value comes from single points in VASP on r²SCAN's structures and spins, at each charge within 0.5 eV of the lowest in r²SCAN. HSE06's and rev-vdW-DF2's formation energies haven't been checked against measurements.", "r²SCAN": {"program": "VASP, shifted towards our DFT code", "charge": 0, "energy_eV": 5.49}, "HSE06": {"program": "our DFT code", "charge": 0, "energy_eV": 5.5, "by_charge_with_fermi_level_at_valence_band_top_eV": {"+2": -0.03, "0": 5.5, "−1": 9.66, "−2": 14.1}}, "rev-vdW-DF2": {"program": "VASP, shifted towards our DFT code", "charge": 0, "energy_eV": 4.93}, "agreement": {"on_the_sign": "they agree", "spread_eV": 0.57, "spread_as_percent_of_the_mean_size": 11}}, "explaining_quantities": {"about": "These are for the first supercell, and the charges that came out stable, except those whose energy is only an estimate. Each functional relaxes from the last one's structure, and stops once it's predicted to gain under 8 meV more (16 in r²SCAN, after its first step), so distances may be a few hundredths of an Å off its own minimum, or still the last one's. One k-point can split bonds that should be equal, by as much as 6% for a soft centre in a narrow gap, and so a splitting of that size doesn't show a real distortion. A guest's move off its site may be false too. Orbitals are Kohn–Sham ones at the supercell's one k-point, which misses the band edges, and count from that functional's own valence-band top with no correction for the cell's charge, so they aren't transition levels. The nearest atoms needn't all be bonded.", "host_band_edges_on_r²SCAN's_structure_with_the_mean_potentials_aligned": {"r²SCAN": {"valence_band_top_eV": 0.0, "conduction_band_bottom_eV": 5.63}, "HSE06": {"valence_band_top_eV": -0.72, "conduction_band_bottom_eV": 5.9}}, "host_static_permittivity_in_r²SCAN_principal_values": [5.4, 6.1, 6.5], "r²SCAN": {"moments_and_shares": "within VASP's atomic spheres", "nearest_atoms_of_the_replaced_atom_Å": {"Si": [1.72, 1.72, 1.73]}, "by_charge": {"+2": {"nearest_atoms_Å": {"Si": [2.1, 2.17], "O": [2.79]}, "guest_off_its_site_Å": 0.58, "largest_move_of_a_host_atom_Å": 0.97, "the_cell's_moment_μB": 0, "highest_filled_orbital": {"eV": -0.19, "percent_on_the_guest": 0}, "lowest_empty_orbital": {"eV": 5.27, "percent_on_the_guest": 4}}, "0": {"nearest_atoms_Å": {"Si": [2.08, 2.54], "O": [2.58]}, "guest_off_its_site_Å": 2.12, "largest_move_of_a_host_atom_Å": 1.11, "the_cell's_moment_μB": 0, "highest_filled_orbital": {"eV": 0.44, "percent_on_the_guest": 19}, "lowest_empty_orbital": {"eV": 4.69, "percent_on_the_guest": 16}}, "-1": {"nearest_atoms_Å": {"Si": [2.41, 2.8, 2.88, 2.89], "O": [2.68, 2.78, 2.82], "N": [2.8, 2.83, 2.94]}, "guest_off_its_site_Å": 2.12, "largest_move_of_a_host_atom_Å": 0.38, "the_cell's_moment_μB": 1, "moment_on_the_guest_μB": 0.04, "highest_filled_orbital": {"eV": 2.36, "percent_on_the_guest": 11}, "lowest_empty_orbital": {"eV": 3.83, "percent_on_the_guest": 8}}, "-2": {"nearest_atoms_Å": {"Si": [2.55, 2.79, 2.82, 2.99, 3.06], "O": [2.68, 2.75, 2.83], "N": [2.8, 2.8, 3.07, 3.15]}, "guest_off_its_site_Å": 2.26, "largest_move_of_a_host_atom_Å": 0.46, "the_cell's_moment_μB": 0, "highest_filled_orbital": {"eV": 2.53, "percent_on_the_guest": 8}, "lowest_empty_orbital": {"eV": 5.64, "percent_on_the_guest": 4}}}}, "HSE06": {"moments_and_shares": "Hirshfeld's and Voronoi's, in our DFT code", "nearest_atoms_of_the_replaced_atom_Å": {"Si": [1.72, 1.72, 1.73]}, "by_charge": {"+2": {"nearest_atoms_Å": {"Si": [2.12, 2.17, 2.77]}, "guest_off_its_site_Å": 0.57, "largest_move_of_a_host_atom_Å": 0.97, "the_cell's_moment_μB": 0, "highest_filled_orbital": {"eV": -0.21, "percent_on_the_guest": 0}, "lowest_empty_orbital": {"eV": 6.25, "percent_on_the_guest": 9}}, "0": {"nearest_atoms_Å": {"Si": [2.1, 2.53], "O": [2.59]}, "guest_off_its_site_Å": 2.09, "largest_move_of_a_host_atom_Å": 1.09, "the_cell's_moment_μB": 0, "highest_filled_orbital": {"eV": 0.54, "percent_on_the_guest": 15}, "lowest_empty_orbital": {"eV": 5.54, "percent_on_the_guest": 15}}, "-1": {"nearest_atoms_Å": {"Si": [2.4, 2.75, 2.86, 2.87], "O": [2.7, 2.8, 2.81], "N": [2.8, 2.84, 2.92]}, "guest_off_its_site_Å": 2.1, "largest_move_of_a_host_atom_Å": 0.37, "the_cell's_moment_μB": 1, "moment_on_the_guest_μB": 0.08, "highest_filled_orbital": {"eV": 2.67, "percent_on_the_guest": 9}, "lowest_empty_orbital": {"eV": 4.61, "percent_on_the_guest": 8}}, "-2": {"nearest_atoms_Å": {"Si": [2.52, 2.75, 2.82, 2.96, 3.08], "O": [2.68, 2.79, 2.81], "N": [2.79, 2.8, 3.05]}, "guest_off_its_site_Å": 2.23, "largest_move_of_a_host_atom_Å": 0.44, "the_cell's_moment_μB": 0, "highest_filled_orbital": {"eV": 2.79, "percent_on_the_guest": 7}, "lowest_empty_orbital": {"eV": 6.54, "percent_on_the_guest": 5}}}}, "DD-RSH-CAM": {"moments_and_shares": "Hirshfeld's and Voronoi's, in our DFT code", "nearest_atoms_of_the_replaced_atom_Å": {"Si": [1.72, 1.72, 1.73]}, "by_charge": {"+2": {"nearest_atoms_Å": {"Si": [2.1, 2.16, 2.75]}, "guest_off_its_site_Å": 0.51, "largest_move_of_a_host_atom_Å": 0.99, "the_cell's_moment_μB": 0, "highest_filled_orbital": {"eV": -0.23, "percent_on_the_guest": 0}, "lowest_empty_orbital": {"eV": 7.94, "percent_on_the_guest": 5}}, "0": {"nearest_atoms_Å": {"Si": [2.1, 2.56], "O": [2.55]}, "guest_off_its_site_Å": 2.01, "largest_move_of_a_host_atom_Å": 0.99, "the_cell's_moment_μB": 0, "highest_filled_orbital": {"eV": 0.74, "percent_on_the_guest": 16}, "lowest_empty_orbital": {"eV": 7.33, "percent_on_the_guest": 14}}, "-1": {"nearest_atoms_Å": {"Si": [2.48, 2.72, 2.82, 2.95], "O": [2.74, 2.81, 2.82, 3.07], "N": [2.85, 2.86, 2.87]}, "guest_off_its_site_Å": 2.1, "largest_move_of_a_host_atom_Å": 0.28, "the_cell's_moment_μB": 1, "moment_on_the_guest_μB": 0.08, "highest_filled_orbital": {"eV": 3.02, "percent_on_the_guest": 9}, "lowest_empty_orbital": {"eV": 6.65, "percent_on_the_guest": 7}}, "-2": {"nearest_atoms_Å": {"Si": [2.54, 2.75, 2.88, 3.0, 3.08], "O": [2.71, 2.78, 2.79], "N": [2.78, 2.82, 2.99, 3.14]}, "guest_off_its_site_Å": 2.27, "largest_move_of_a_host_atom_Å": 0.43, "the_cell's_moment_μB": 0, "highest_filled_orbital": {"eV": 3.16, "percent_on_the_guest": 6}, "lowest_empty_orbital": {"eV": 8.26, "percent_on_the_guest": 4}}, "-3": {"nearest_atoms_Å": {"Si": [2.53, 2.77, 2.91, 2.98, 3.04], "O": [2.72, 2.77, 2.9], "N": [2.8, 2.86, 2.94, 3.1]}, "guest_off_its_site_Å": 2.31, "largest_move_of_a_host_atom_Å": 0.34, "the_cell's_moment_μB": 1, "moment_on_the_guest_μB": 0.04, "highest_filled_orbital": {"eV": 5.07, "percent_on_the_guest": 5}, "lowest_empty_orbital": {"eV": 8.23, "percent_on_the_guest": 5}}}}}, "structure": {"host": {"relaxed_in": "r²SCAN", "relaxed_by": "our DFT code", "cell": {"a": 8.885, "b": 5.501, "c": 4.856}, "sites": [["Si", "8b", 0.1768, 0.1507, 0], ["O", "4a", 0, 0.2111, 0.0515], ["N", "8b", 0.2182, 0.1241, 0.6551]], "starting_structure": "a measured one from the Crystallography Open Database"}, "defect_in_r²SCAN": {"supercell_vectors_Å": [[8.885, -5.501, 0.0], [-8.885, -5.501, 0.0], [0.0, -5.501, -9.712]], "the_16_nearest_atoms_from_the_guest_by_charge_Å": {"+2": [["Si", 0.01, 0.04, 2.1], ["Si", 1.59, 1.29, -0.74], ["O", -1.55, 0.34, 2.3], ["Si", 0.02, -2.56, -1.12], ["N", 1.06, 1.28, -2.34], ["N", 0.57, -1.54, -2.36], ["O", -1.47, -2.4, -0.58], ["N", 1.18, 2.67, 0.12], ["N", 0.48, -1.5, 2.59], ["O", 2.97, 0.62, -0.34], ["N", 1.07, 1.25, 2.58], ["Si", 0.15, -0.01, -3.06], ["O", -1.41, 0.22, -2.75], ["N", 1.11, -2.97, 0.13], ["N", -3.27, -0.29, 0.15], ["Si", 1.41, -2.74, 1.81]], "0": [["Si", -0.74, 1.87, -0.54], ["Si", -2.33, -0.99, -0.22], ["O", 0.74, 2.44, -0.38], ["N", -1.58, -2.41, 0.45], ["N", -2.01, -0.92, -1.97], ["N", 2.94, 0.55, 0.37], ["Si", 2.29, 1.94, -0.41], ["O", 0.42, -1.9, 2.35], ["N", -1.36, 1.79, -2.1], ["Si", -2.44, 0.43, 1.94], ["O", 0.43, -1.86, -2.57], ["N", 2.33, -2.2, 0.38], ["Si", -1.14, -2.28, 2.1], ["Si", 3.27, -0.98, -0.39], ["N", -1.65, 2.99, 0.39], ["N", -1.46, 1.68, 2.76]], "-1": [["Si", 2.41, 0.16, 0.06], ["O", -0.35, -0.72, -2.56], ["O", -0.33, 2.74, 0.29], ["Si", 1.32, -1.12, 2.2], ["N", 2.22, 0.26, -1.69], ["O", -0.28, -0.93, 2.65], ["N", -2.4, -1.27, 0.8], ["Si", 1.25, -0.97, -2.41], ["Si", 1.14, -2.65, 0.19], ["N", 2.24, 1.75, 0.75], ["Si", 1.26, 2.93, 0.01], ["Si", -3.19, 0.03, 0.0], ["O", -0.42, -3.17, 0.25], ["N", -2.75, 1.52, 0.76], ["Si", -1.87, -1.12, 2.43], ["N", -2.83, 0.18, -1.67]], "-2": [["Si", 2.54, 0.09, 0.26], ["O", -0.24, -0.76, -2.55], ["O", -0.2, 2.72, 0.38], ["Si", 1.45, -1.14, 2.09], ["N", 2.33, 0.22, -1.54], ["N", -2.3, -1.33, 0.88], ["Si", 1.35, -1.01, -2.26], ["O", -0.14, -0.9, 2.68], ["Si", 1.16, -2.73, 0.33], ["Si", -3.06, -0.01, 0.08], ["N", 2.38, 1.73, 0.87], ["N", -2.64, 1.5, 0.83], ["N", -2.73, 0.16, -1.6], ["Si", -1.82, -1.07, -2.4], ["Si", 1.39, 2.88, 0.12], ["Si", -1.71, -1.14, 2.49]]}}}, "notes": {"on all the methods": ["Charges from +2 to −4 were calculated, in a supercell of 80 atoms whose images lie 10.4 Å apart. There, at one mean-value k-point, away from Γ, VASP relaxed 101 defect structures with PBEsol, and then, with r²SCAN, the best at each charge that the defect held. A relaxation stops, often at its first step in the second functional, once it is predicted to gain under 4 meV more in the first or 8 meV in the second (16 after its first step), and that gain is counted. One that runs out of steps may have up to 50 meV left. The size correction (after Kumagai and Oba) uses a static permittivity of 5.4 to 6.5 by axis. Of the structures in PBEsol, 60 began from random distortions, at charges of +2, 0, −1, −2 and −3. Where PBEsol left other forms near the best there, the lowest few were relaxed in r²SCAN too. Last, seven in PBEsol began from the best structure of a nearby charge. That stage, with its finds carried to nearby charges, lowered the first supercell's own state by 0.16 eV at +2 and 0.49 eV at +1. Since the first supercell's size can decide between close structures, one more of them, at a charge of −1, was relaxed in r²SCAN in a larger one too. No clearly lower state came of that.", "Only the nearest neighbours are listed, so longer bonds may be left out.", "Every value leaves out spin–orbit coupling, which in r²SCAN hardly changes the host's gap.", "The host was relaxed with its symmetry kept. On a coarser k-mesh that both codes took, VASP's gap with the supercell's PAW files differs from our DFT code's in HSE06 by +0.005 eV (+0.1%), and in DD-RSH-CAM by +0.015 eV (+0.2%).", "DD-RSH-CAM's share of exact exchange comes from the electronic permittivity in r²SCAN, and wasn't made self-consistent. Fitted to the screening in the random-phase approximation on r²SCAN's bands, its inverse range is 1.41 Å⁻¹.", "The search can still miss a lower structure. In 91 settled defects of a random sample, twelve further random starting structures at each charge that they held lowered the least energy at some Fermi level by over 0.1 eV in 11, in r²SCAN's first supercell. The median of those falls was 0.4 eV (17% of the gap), and the largest 1.9 eV. Counting unstable charges too, 27 of 424 states fell by over 0.1 eV. This record's values include no such further random structures.", "At a charge of +2 and +1, the stage with random starts replaced the search's earlier state, for a gain of under 0.5 eV. That earlier state didn't go on to any larger supercell or hybrid, where it could be the lower. ", "To scale any error here, 0.1 eV is 1.5% of this crystal's gap in HSE06. The tests and other runs of ours that the methods' notes cite mostly used earlier builds of the programs."], "on r²SCAN": ["Aligned by the mean electrostatic potential, HSE06's valence-band top lies 0.72 eV below r²SCAN's, and its conduction-band bottom 0.27 eV above r²SCAN's, whose gap is 5.63 eV with the supercell's settings. Unless it is said below, a deep level stays put while those edges move, so its depth changes by that edge's shift.", "With r²SCAN, VASP also relaxed the states that are stable or nearly so in a larger supercell, of 160 atoms whose images lie 13.2 Å apart, and corrected them likewise. That changed their energies by −0.11 eV at +2, −0.08 eV at +1, −0.12 eV at 0, −0.05 eV at −1 and −0.06 eV at −2. The results include those changes, while the structures and the relaxation that follows a capture are the first cell's. Any other charge takes the change of the nearest one that was repeated. Counting from the valence-band top, the first cell alone gave (+2/0) at 2.80 eV; (0/−1) at 4.02 eV; (−1/−2) at 4.59 eV. A still larger cell might move the formation energy by up to as much again, either way.", "The level (+2/0) takes more than one electron at once (negative U), and there the charge +1 lies 0.40 eV higher.", "At a charge of +2, it has 2 Si at 2.10 to 2.17 Å, where N had 3 Si at 1.72 Å (of which 1 Si is now 2.80 Å away), and lies 0.6 Å off the site, and one Si atom has moved 1.0 Å away from the defect's site. At a charge of 0, it has 1 Si at 2.08 Å, where N had 3 Si at 1.72 Å (of which 2 Si are now 2.54 to 3.14 Å away), and lies 2.1 Å off the site, and one O atom has moved 1.1 Å away from the defect's site. At a charge of −1, with one unpaired electron and 54% of the atoms' spin on two Si, it has 4 Si at 2.41 to 2.89 Å, 3 O at 2.68 to 2.82 Å and 3 N at 2.80 to 2.94 Å, where N had 3 Si at 1.72 Å, 1 O at 2.77 Å and 2 N at 2.81 to 2.85 Å, and lies 2.1 Å off the site. At a charge of −2, it has 5 Si at 2.55 to 3.06 Å, 3 O at 2.68 to 2.83 Å and 3 N at 2.80 to 3.07 Å, where N had 3 Si at 1.72 Å, 1 O at 2.77 Å and 2 N at 2.81 to 2.85 Å, and lies 2.3 Å off the site.", "At a charge of +2 the defect can capture an electron from the conduction-band bottom, which frees 3.42 eV. The atoms then move, by 5.1 amu^½ Å in mass-weighted distance, and give 2.31 eV to phonons, so the emission peaks at 1.11 eV. Of that relaxation, 0.25 eV is the correction for the cell's size, mostly for the ions' polarisation beyond it. The motion and its forces are only those within the cell. By the forces that set off that motion, the phonons' mean energy is 31 meV, and so the Huang–Rhys factor is 75. That makes the band 0.63 eV wide at half its height in the cold, and 0.86 eV at 300 K. The two states' parabolas cross 0.13 eV up, which is the classical barrier to capture without light. Any error in HSE06's gap passes into these energies. This capture is at the level (+2/+1), 3.19 eV above the valence-band top and 3.42 eV below the conduction-band bottom. That isn't among the levels above, since the state at a charge of +1 misses being stable by 0.40 eV where it comes nearest. In that state, with one unpaired electron and 55% of the atoms' spin on one Si, it has 2 Si at 2.10 Å, where N had 3 Si at 1.72 Å (of which 1 Si is now 2.84 Å away), and lies 0.4 Å off the site, and one Si atom has moved 1.1 Å away from the defect's site. Stiff modes rule the phonons' mean energy, so the Huang–Rhys factor is a lower bound. The electron is taken from its band's edge, though by this method it first traps itself in this crystal, by perhaps 0.17 eV, which would lower the zero-phonon line by as much. In our tests of an earlier version of this method in GaN, emission peaks were 0.15 to 0.9 eV too low, or 4 to 26% of its gap.", "With the Fermi level at the valence-band top, the formation energy is 28.16 eV at a charge of −4. By these runs that charge is never stable, and in a larger cell the defect may not keep it.", "Cl₂, N₂ and O₂ are taken as no richer than at 1000 K and 1 bar, and all else is at 0 K. With the Fermi level less than 0.30 eV above the valence-band top its energy is below zero, so it would form until it had pushed the Fermi level back.", "The supercell's shape and volume were held, and the strain around this Cl reaches its images, so the formation energies may be too high or too low.", "The size correction reaches 2.5 eV in the first supercell, so the energy at a charge of −3 is less sure. HSE06 often makes so wide a gap too narrow, by a few tenths of an eV or, in the widest, by over 2 eV, so levels may lie further from one edge or both than is given, and one just inside the true gap may be missed. The edges' error also passes into the formation energies of charged states, and of those with a shallow or localised carrier.", "The chemical potentials rest on energies at 0 K in r²SCAN, by our DFT code, of the elements, the host and any competing phases, each relaxed within its symmetry and searched for lower magnetic states in small cells. Those phases were picked from lists of known and predicted crystals by earlier calculations and learned potentials' estimates, so one may have been missed. Unmeasured cells that seem to be only the host with a little of the guest weren't counted.", "The potentials depend on a compound that is made of molecules, and is counted as a solid at 0 K. If it's a gas in a real growth, the defect's cost could differ by an eV or more.", "Between the charges +2 and 0 this Cl's Bader charge changes by only 0.02 e, so the carriers that make that difference probably lie mostly on the host's atoms.", "Between the charges 0 and −1 this Cl's Bader charge changes by only 0.06 e, so the carriers that make that difference probably lie mostly on the host's atoms.", "Between the charges −1 and −2 this Cl's Bader charge changes by only 0.01 e, so the carriers that make that difference probably lie mostly on the host's atoms.", "At a charge of 0, −1 and −2 it has moved so far that it is really an interstitial beside a vacancy."], "on HSE06": ["Our DFT code then relaxed the perfect cell and seven of the defect's structures in HSE06, on the same lattice. The perfect cell's atoms hardly moved. The valence-band top and the gap of 6.60 eV are HSE06's by our DFT code for the crystal's own cell, whose atoms were relaxed likewise, but on a k-mesh and with its symmetry kept. That narrowed the gap by 0.02 eV.", "At each structure's end our DFT code searched for a lower electronic state, with the net spin free. The atoms were held in that search, so it can miss a state that is lower only once they have moved. For the states that count it found none more than 0.03 eV lower.", "With r²SCAN, VASP also relaxed the states that are stable or nearly so in a larger supercell, of 160 atoms whose images lie 13.2 Å apart, and corrected them likewise. That changed their energies by −0.11 eV at +2, −0.08 eV at +1, −0.12 eV at 0, −0.05 eV at −1 and −0.06 eV at −2. HSE06 wasn't run in that cell, and its energies at those charges are given the same changes. Any other charge takes the change of the nearest one that was repeated.", "As the Fermi level rises through the gap, the defect's charge goes from +2 to 0, then −1, then −2. (+2/0) lies 2.76 eV above the valence-band top and 3.83 eV below the conduction-band bottom. It takes more than one electron at once (negative U), and there the charge +1 lies 0.52 eV higher. (0/−1) lies 4.16 eV above the valence-band top and 2.44 eV below the conduction-band bottom. (−1/−2) lies 4.44 eV above the valence-band top and 2.16 eV below the conduction-band bottom.", "Counting from the valence-band top, the study from r²SCAN's energies, in HSE06's gap of 6.62 eV on r²SCAN's structure, has (+2/0) at 2.79 eV; (0/−1) at 4.10 eV; (−1/−2) at 4.58 eV.", "At a charge of +2, it has 2 Si at 2.12 to 2.17 Å, where N had 3 Si at 1.72 Å (of which 1 Si is now 2.77 Å away), and lies 0.6 Å off the site, and one Si atom has moved 1.0 Å away from the defect's site. At a charge of 0, it has 2 Si at 2.10 to 2.53 Å, where N had 3 Si at 1.72 Å (of which 1 Si is now 3.10 Å away), and lies 2.1 Å off the site, and one O atom has moved 1.1 Å away from the defect's site. At a charge of −1, with one unpaired electron and 61% of the atoms' spin on three Si, it has 4 Si at 2.40 to 2.87 Å, 3 O at 2.70 to 2.81 Å and 3 N at 2.80 to 2.92 Å, where N had 3 Si at 1.72 Å, 1 O at 2.77 Å and 2 N at 2.81 to 2.85 Å, and lies 2.1 Å off the site. At a charge of −2, it has 5 Si at 2.52 to 3.08 Å, 3 O at 2.68 to 2.81 Å and 3 N at 2.79 to 3.05 Å, where N had 3 Si at 1.72 Å, 1 O at 2.77 Å and 2 N at 2.81 to 2.85 Å, and lies 2.2 Å off the site.", "The defect's own relaxation in HSE06 gained 0.01 eV at +2, 0.01 eV at +1, 0.02 eV at 0, 0.02 eV at −1, 0.01 eV at −2, 0.01 eV at −3 and 0.01 eV at −4.", "At a charge of −1 the defect can capture a hole from the valence-band top, which frees 4.16 eV. The atoms then rearrange, by 15.6 amu^½ Å in mass-weighted distance, and give 1.45 eV to phonons, so the emission peaks at 2.71 eV. Of that relaxation, 0.29 eV is the correction for the cell's size, mostly for the ions' polarisation beyond it. The motion and its forces are only those within the cell. An atom moves by 1.5 Å or more, even to the nearest copy of the final structure. Any error in HSE06's gap passes into these energies. One pair of parabolas doesn't describe so long a move, so the phonons' energy, the Huang–Rhys factor and the barrier can't be trusted. This hybrid's light, as it's calculated here, wasn't checked against measurement.", "HSE06 often makes so wide a gap too narrow, by a few tenths of an eV or, in the widest, by over 2 eV, so levels may lie further from one edge or both than is given, and one just inside the true gap may be missed.", "At a charge of 0, −1 and −2 it has moved so far that it is really an interstitial beside a vacancy."], "on DD-RSH-CAM": ["Our DFT code then relaxed the perfect cell and seven of the defect's structures in DD-RSH-CAM, on the same lattice. The perfect cell's atoms moved by up to 0.09 Å, which gained 0.27 eV, and the defect's structures were given the same moves beforehand. The valence-band top and the gap of 8.13 eV are DD-RSH-CAM's by our DFT code for the crystal's own cell, whose atoms were relaxed likewise, but on a k-mesh and with its symmetry kept. That narrowed the gap by 0.09 eV. DD-RSH-CAM's share of exact exchange falls from 100% at short range to 31% at long range, which is the inverse of the crystal's electronic permittivity, and is half way between at 0.3 Å.", "At each structure's end our DFT code searched for a lower electronic state, with the net spin free. The atoms were held in that search, so it can miss a state that is lower only once they have moved. For the states that count it found none more than 0.03 eV lower.", "With r²SCAN, VASP also relaxed the states that are stable or nearly so in a larger supercell, of 160 atoms whose images lie 13.2 Å apart, and corrected them likewise. That changed their energies by −0.11 eV at +2, −0.08 eV at +1, −0.12 eV at 0, −0.05 eV at −1 and −0.06 eV at −2. DD-RSH-CAM wasn't run in that cell, and its energies at those charges are given the same changes. Any other charge takes the change of the nearest one that was repeated.", "As the Fermi level rises through the gap, the defect's charge goes from +2 to 0, then −1, then −2, then −3. (+2/0) lies 3.79 eV above the valence-band top and 4.34 eV below the conduction-band bottom. It takes more than one electron at once (negative U), and there the charge +1 lies 0.50 eV higher. (0/−1) lies 5.37 eV above the valence-band top and 2.76 eV below the conduction-band bottom. (−1/−2) lies 5.60 eV above the valence-band top and 2.53 eV below the conduction-band bottom. (−2/−3) lies 8.11 eV above the valence-band top and 0.02 eV below the conduction-band bottom.", "Counting from the valence-band top, the study from r²SCAN's energies, in HSE06's gap of 6.6 eV, has (+2/0) at 2.79 eV; (0/−1) at 4.10 eV; (−1/−2) at 4.58 eV. That puts (+2/0) 3.82 eV, (0/−1) 2.52 eV and (−1/−2) 2.03 eV below HSE06's conduction-band bottom.", "At a charge of +2, it has 2 Si at 2.10 to 2.16 Å, where N had 3 Si at 1.72 Å (of which 1 Si is now 2.75 Å away), and lies 0.5 Å off the site, and one Si atom has moved 1.0 Å away from the defect's site. At a charge of 0, it has 1 Si at 2.10 Å and 1 O at 2.55 Å, where N had 3 Si at 1.72 Å and 1 O at 2.71 Å (of which 2 Si are now 2.56 to 3.05 Å away), and lies 2.0 Å off the site, and one O atom has moved 1.0 Å away from the defect's site. At a charge of −1, with one unpaired electron and 40% of the atoms' spin on one Si, it has 4 Si at 2.48 to 2.95 Å, 3 O at 2.74 to 2.82 Å and 3 N at 2.86 Å, where N had 3 Si at 1.72 Å, 1 O at 2.75 Å and 2 N at 2.79 to 2.84 Å, and lies 2.1 Å off the site. At a charge of −2, it has 5 Si at 2.54 to 3.08 Å, 3 O at 2.71 to 2.79 Å and 3 N at 2.78 to 2.99 Å, where N had 3 Si at 1.72 Å, 1 O at 2.75 Å and 2 N at 2.79 to 2.84 Å, and lies 2.3 Å off the site. At a charge of −3, with one unpaired electron and 60% of the atoms' spin on three Si, it has 5 Si at 2.53 to 3.04 Å, 3 O at 2.72 to 2.90 Å and 3 N at 2.80 to 2.94 Å, where N had 3 Si at 1.72 Å, 1 O at 2.75 Å and 2 N at 2.79 to 2.84 Å, and lies 2.3 Å off the site.", "The defect's own relaxation in DD-RSH-CAM gained 0.05 eV at +2, 0.05 eV at +1, 0.20 eV at 0, 0.14 eV at −1, 0.10 eV at −2, 0.08 eV at −3 and 0.08 eV at −4.", "At a charge of −1 the defect can capture a hole from the valence-band top, which frees 5.37 eV. The atoms then rearrange, by 15.1 amu^½ Å in mass-weighted distance, and give 1.68 eV to phonons, so the emission peaks at 3.69 eV. Of that relaxation, 0.29 eV is the correction for the cell's size, mostly for the ions' polarisation beyond it. The motion and its forces are only those within the cell. An atom moves by 1.5 Å or more, even to the nearest copy of the final structure. Any error in DD-RSH-CAM's gap passes into these energies. One pair of parabolas doesn't describe so long a move, so the phonons' energy, the Huang–Rhys factor and the barrier can't be trusted. This hybrid's light, as it's calculated here, wasn't checked against measurement.", "That near the conduction-band bottom, and at so high a charge, (−2/−3) may not lie in the gap at all, given the error of the correction for the cell's size.", "The charge −1 is stable by only 0.11 eV, which is within this method's error, so it may not be stable at all. In the study in r²SCAN, the last electron at a charge of −3 is bound hardly more deeply, if at all, than one that traps itself in the perfect crystal, which gains perhaps 0.17 eV with its self-interaction avoided. So it may belong or pass to the host, and that charge may not be stable. In our tests on oxides of Zn, Cd or main-group metals, DD-RSH-CAM's gap was usually wider than the measured one, in nine of them by 0.7 eV on average. So this gap may be too wide, and levels may lie nearer one edge or both than is given.", "At a charge of 0, −1, −2 and −3 it has moved so far that it is really an interstitial beside a vacancy."]}, "run_times": ["HSE06 single point, with a search for lower states, in our DFT code (80 atoms): 199 s on 8 vCPUs (AMD EPYC).", "HSE06 relaxation, with a search for lower states, in our DFT code, 8 runs (80 atoms): 94 to 1,242 s each on 8 vCPUs (AMD EPYC, Intel Xeon).", "HSE06 band edges of the host in our DFT code (10 atoms): 11 s on 16 vCPUs (AMD EPYC).", "HSE06 relaxation of the host's own cell in our DFT code (10 atoms): 100 s on 8 vCPUs (Intel Xeon).", "HSE06 band edges of the host in our DFT code (10 atoms): 27 s on 8 vCPUs (Intel Xeon).", "HSE06 relaxation, with a search for lower states, in our DFT code (80 atoms): 25 s on one H200.", "DD-RSH-CAM single point, with a search for lower states, in our DFT code (80 atoms): 254 s on 8 vCPUs (AMD EPYC).", "DD-RSH-CAM relaxation, with a search for lower states, in our DFT code, 9 runs (80 atoms): 207 to 1,433 s each on 8 vCPUs (AMD EPYC, Intel Xeon).", "DD-RSH-CAM band edges of the host in our DFT code (10 atoms): 16 s on 16 vCPUs (AMD EPYC).", "DD-RSH-CAM relaxation of the host's own cell in our DFT code (10 atoms): 52 s on 8 vCPUs (AMD EPYC).", "DD-RSH-CAM band edges of the host in our DFT code (10 atoms): 79 s on 8 vCPUs (Intel Xeon).", "HSE06 single point, with a search for lower states, in our DFT code (80 atoms): 10 s on one H200.", "DD-RSH-CAM single point, with a search for lower states, in our DFT code (80 atoms): 11 s on one H200.", "HSE06 single point of a reference in our DFT code, 2 runs (2 atoms): 6 s each on 8 vCPUs (AMD EPYC).", "r²SCAN single point, with a search for lower states, in our DFT code, 5 runs (80 atoms): 35 to 155 s each on 8 vCPUs (AMD EPYC, Intel Xeon).", "r²SCAN single point of a reference in our DFT code, 2 runs (2 atoms): 3 to 4 s each on 8 vCPUs (AMD EPYC).", "G₀W₀ of the host in our DFT code (10 atoms): 10 s on 16 vCPUs (AMD EPYC).", "G₀W₀ of a doped supercell in our DFT code, 3 runs (80 atoms): 70 to 183 s each on 16 vCPUs (Intel Xeon)."]}